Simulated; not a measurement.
{"formula": "Ca4Sb2O", "space_group": "I4/mmm", "property": "lattice thermal conductivity", "of": {"temperature_K": 300}, "method": {"name": "the phonons' Boltzmann equation with three-phonon, four-phonon and isotope scattering, and wave-like tunnelling between branches, on forces from r²SCAN+rVV10", "program": "The DFT code, phono3py 4.13 and FourPhonon 1.3, with our own scripts for the force constants", "known_error": "In our tests near 300 K, some in PBEsol, crystals that were too anharmonic for this method or had imaginary modes came out at 0.3 to 4 times the measured value."}, "notes": ["An element's sites are numbered in the order in which the structure lists them.", "Wavevectors q are in the reciprocal axes of the conventional cell.", "The values leave out spin–orbit coupling.", "The remaining notes are on the crystal's structure and ground state.", "The gap in r²SCAN+rVV10 is typically 20 to 30% too narrow, by our tests.", "With spin–orbit coupling a gap in r²SCAN+rVV10 is usually too narrow, so it needn't be nearer the real one than the gap without."], "caution": "Some of these results are doubtful; see the notes after them.", "values": {"conductivity_W_per_m_K": null}, "structure": {"cell": {"a": 4.668, "c": 16.212}, "sites": [["Ca", "4c", 0, 0.5, 0], ["Ca", "4e", 0, 0, 0.1651], ["Sb", "4e", 0, 0, 0.3607], ["O", "2a", 0, 0, 0]], "relaxed_in": "r²SCAN+rVV10", "starting_structure": "a measured one from the Crystallography Open Database"}, "ground_state": {"method": "r²SCAN+rVV10", "program": "dft", "energy_above_hull_meV_per_atom": 0, "magnetic_order": "none"}, "notes_on_the_results": {"notes": ["The conductivity isn't settled, since at 300 K the calculated widths of its phonons are on average 18.0% of their frequencies, counting none as over 100%, and we trust this perturbation theory only up to 8%. Without four-phonon scattering, whose calculated rates are unsure once they are so high, the mean width would be 6.3%. The fitted force constants give no imaginary phonon.", "The solution itself came to 1.92 W/(m K), as a mean over directions. That and the figures below may be far off, and count as no values. In our tests, crystals that were too anharmonic mostly came out at 0.4 to 0.9 times their measured conductivities, but CuI at 4 times. The force constants were fitted to the forces in 98 randomly displaced supercells, with Born charges found by perturbation theory with r²SCAN.", "By direction, the solution came to 2.16 W/(m K) in the plane of a and b, and 1.43 along c.", "The heat capacity is 1.53 MJ/(m³ K). In displacements as large as classical thermal motion's, the cubic forces are 16% of the harmonic ones. The strongest bonds set that figure, which says little of a loosely held atom. Over all the modes, most of which carry little heat, the phonons' widths are on average 18.0% of their frequencies, and would be 6.3% without four-phonon scattering. Four-phonon collisions make 26% of the scattering of those that carry the heat.", "Half of the heat is carried by phonons below 53 cm⁻¹, and nine tenths below 248, in a spectrum that reaches 430. Half is carried by free paths of over 19 nm, in modes that hold 0.64% of the heat capacity. Half is carried by phonons that are faster than 2.8 km/s, and half by those that live longer than 6.8 ps. These medians follow whichever modes still carry the heat, so more scattering can raise them.", "By frequency, in steps of 50 cm⁻¹ from zero, the shares of the heat are 49, 24, 4, 6, 7, 3 and 3%, with 4% above 350. By branch, counted from the lowest at each wavevector, the first 6 carry 17, 36, 13, 5, 4 and 0%, and the other 15 together 26%.", "These are the 8 modes with the largest shares of the heat on this mesh of 1,690 wavevectors, each with its number of equivalent wavevectors, its frequency, speed and lifetime, and their joint share: branch 2 at q = (0, 0, 1/5), ×2, 12 cm⁻¹, 2.8 km/s, 380 ps, 6.4%; branch 1 at q = (0, 0, 1/5), ×2, 12 cm⁻¹, 2.8 km/s, 380 ps, 6.4%; branch 1 at q = (1/13, 0, 0), ×4, 16 cm⁻¹, 2.9 km/s, 100 ps, 5.6%; branch 3 at q = (1/13, 0, 0), ×4, 29 cm⁻¹, 5.1 km/s, 26 ps, 4.7%; branch 2 at q = (1/13, 1/13, 1/5), ×8, 28 cm⁻¹, 3.0 km/s, 41 ps, 3.6%; branch 2 at q = (1/13, 0, 1/5), ×8, 22 cm⁻¹, 3.1 km/s, 30 ps, 3.1%; branch 2 at q = (1/13, 1/13, 0), ×4, 25 cm⁻¹, 3.1 km/s, 48 ps, 2.5%; branch 3 at q = (1/13, 0, 1/5), ×8, 34 cm⁻¹, 4.8 km/s, 9.4 ps, 2.3%. The modes nearest Γ also stand for the longer waves that the mesh misses, so their shares, and those of the lowest frequencies, depend on the mesh. The four-phonon rates are sampled at random, so the lifetime and share of a mode that is scattered mostly that way can be far off.", "It would be 70% higher without four-phonon scattering, 1% higher with one isotope of each element, and the same by relaxation times, which treat every collision as resisting the flow. The rise without four-phonon scattering is more than those collisions' share suggests, partly since it rests on modes with little other scattering, which are sampled coarsely. Tunnelling between modes gives 12% of it, or 0.22 W/(m K), which is left out of the shares of the heat above. Our own correction for the longest sound waves, which phono3py's mesh samples poorly, gives 11% of the conductivity. In grains of 100 nm, whose walls scatter every phonon, it is 1.35 W/(m K), or 70% as much. Of the heat in those grains, tunnelling aside, half is carried below 88 cm⁻¹ and nine tenths below 295, and the lowest three branches carry 49%. With the bulk crystal's tunnelling, the conductivity within such a grain is 1.68 W/(m K) along a, 1.68 along b and 0.68 along c. Tunnelling isn't calculated again for the mean values without four-phonon scattering, with one isotope of each element and in grains, but is held at 0.22 W/(m K).", "By the fitted force constants, the lowest optical mode at Γ is 84 cm⁻¹, moving the atoms mostly perpendicular to c, with 88% of its kinetic energy on Sb and 12% on Ca (12% on Ca2); and the lowest mode of the waves that double the cell, at the zone-boundary point q = (0, 0, 1), is 42 cm⁻¹, moving the atoms mostly perpendicular to c, with 63% of its kinetic energy on Sb and 33% on Ca (20% on Ca1 and 14% on Ca2).", "At 300 K its phonons are strongly damped. Heat then also shifts their frequencies, which is left out, and can change the value by a third or more.", "A separate calculation of its harmonic spectrum, by frozen waves, found no imaginary mode at its own wavevectors."]}, "run_times": {"this_property": ["Drawing of randomly displaced supercells: 1 s on 4 vCPUs (AMD EPYC).", "r²SCAN+rVV10 single point, 60 runs: from 6 s (35 atoms, 6 k-points) to 33 s (35 atoms, 3×3×3 k-mesh) on 16 vCPUs (AMD EPYC), summing to 12 min.", "r²SCAN+rVV10 single point, 42 runs: from 15 s (21 atoms, 12 k-points) to 35 s (28 atoms, 8 k-points) on 4 vCPUs (AMD EPYC), summing to 16 min.", "r²SCAN DFPT permittivity and Born charges with their ground state (7 atoms, 100 k-points, 600-point k-mesh for the density and further k-points of its own for the field's response): 87 s on 4 vCPUs (Intel Xeon Platinum 8259CL).", "phono3py and FourPhonon, phonon Boltzmann transport with three-phonon scattering and randomly sampled four-phonon processes, after a fit of force constants to given forces (7 atoms, 1,690 three-phonon q-points): 4.2 min on 16 vCPUs (AMD EPYC).", "Together these used 5.5 vCPU-hours."]}}